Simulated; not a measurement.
{"formula": "Sr2Pd4Sn3Bi", "space_group": "P-4m2", "property": "relaxed structure and formation energy", "method": {"name": "r²SCAN", "program": "our DFT code", "known_error": "On alloys and other crystals with few anions or none in our tests, it missed measured formation enthalpies by 0.05 eV per atom and volumes by 1.5% on average. Its competing phases and elements may have used any of our builds. Put on one zero, their energies agreed within 0.13 meV per atom in nine of ten, but about one magnetic run in fifty ended in another state."}, "notes": ["A learned potential took the relaxation's first steps, and DFT finished it. No distortion of lower symmetry was looked for, except any that an order of spins or orbitals brings, so the crystal may be unstable against one.", "The values with spin–orbit coupling rest on a further run, with no atom moved. All the others leave it out. In our tests on six compounds, our DFT code and VASP differed by 0.01 eV per atom on average in the coupling's effect on the formation energy.", "The hull is built from a list of measured and predicted phases of these elements, in the same method. Most of those were relaxed by a learned potential and then loosely by DFT, which in a few left the potential's cell as it was.", "In our tests the cohesive energies of 22 transition metals missed by 0.4 eV per atom on average, and a compound carries its elements' errors in proportion.", "Without spin–orbit coupling, which lowers free atoms of Tl, Pb, Bi and Po, the cohesive energy is too high.", "The states at the Fermi level are averaged over about 0.1 eV.", "A label such as Pd1 counts that element's sites, in the structure's order.", "Our list of phases has no other structure of this formula, so none was compared.", "r²SCAN puts grey tin, the reference for Sn, about 0.1 eV per atom too far below white tin, the metal (against the real difference in Mehl et al., arXiv:2010.07168). So a metal's formation energy can be about 0.1 eV too high for each Sn atom, as our fit to measured intermetallics also finds, with a wide scatter. That changes its energy above the hull only where elemental Sn is a competing phase."], "structure": {"cell": {"a": 4.738, "c": 10.67}, "sites": [["Sr", "2g", 0, 0.5, 0.2417], ["Pd", "1a", 0, 0, 0], ["Pd", "1b", 0.5, 0.5, 0], ["Pd", "2g", 0, 0.5, 0.6367], ["Sn", "1c", 0.5, 0.5, 0.5], ["Sn", "2g", 0, 0.5, 0.8848], ["Bi", "1d", 0, 0, 0.5]], "relaxed_in": "r²SCAN", "before_relaxation": {"source": "a calculated one from the Alexandria database", "space_group": "P-4m2", "cell": {"a": 4.724, "c": 10.981}, "sites": [["Sr", "2g", 0, 0.5, 0.2406], ["Pd", "1a", 0, 0, 0], ["Pd", "1b", 0.5, 0.5, 0], ["Pd", "2g", 0, 0.5, 0.64], ["Sn", "1c", 0.5, 0.5, 0.5], ["Sn", "2g", 0, 0.5, 0.8829], ["Bi", "1d", 0, 0, 0.5]]}}, "values": {"formation_energy_eV_per_atom": -0.709, "energy_above_hull_meV_per_atom": 26, "cohesive_energy_eV_per_atom": 3.91, "band_gap_eV": 0.0, "states_at_fermi_level_per_eV_per_atom": 0.48, "unenhanced_sommerfeld_coefficient_mJ_per_K2_per_mol_of_atoms": 1.12, "density_g_per_cm3": 8.08, "volume_Å3_per_atom": 23.95, "magnetic_order": "none", "formation_energy_with_spin_orbit_eV_per_atom": -0.695, "band_gap_with_spin_orbit_eV": 0.0, "states_at_fermi_level_with_spin_orbit_per_eV_per_atom": 0.47, "dimensions_of_bonding": 3, "is_polar": false, "nearest_neighbours_Å": {"Pd–Sn": 2.65, "Pd–Bi": 2.78, "Sr–Pd": 3.5}, "neighbours": {"Sr": "8 Pd (4 at 3.50 and 4 at 3.59 Å), 7 Sn (4 at 3.61, 2 at 3.63 and 1 at 3.81 Å) and 2 Bi at 3.63 Å", "Pd1 and Pd2": "4 Sn at 2.67 Å, 4 Pd at 3.35 Å and 4 Sr at 3.50 Å", "Pd3": "3 Sn (1 at 2.65 and 2 at 2.78 Å), 2 Bi at 2.78 Å and 4 Sr at 3.59 Å", "Sn1": "4 Pd at 2.78 Å, 4 Bi at 3.35 Å and 4 Sr at 3.63 Å [distorted cuboctahedron]", "Sn2": "5 Pd (1 at 2.65 and 4 at 2.67 Å) and 5 Sr (4 at 3.61 and 1 at 3.81 Å)", "Bi": "4 Pd at 2.78 Å, 4 Sn at 3.35 Å and 4 Sr at 3.63 Å [distorted cuboctahedron]"}, "lowest_mixture_of_other_formulas": [{"formula": "SrPd2Sn2", "space_group": "P2_1/m", "share_of_atoms": 0.5, "formation_energy_eV_per_atom": -0.747, "structure_is_from": "OQMD"}, {"formula": "Pd2Sn", "space_group": "Pnma", "share_of_atoms": 0.3, "formation_energy_eV_per_atom": -0.528, "structure_is_from": "the Materials Project"}, {"formula": "SrBi", "space_group": "P-62m", "share_of_atoms": 0.2, "formation_energy_eV_per_atom": -1.019, "structure_is_by_analogy": true}], "energy_above_that_mixture_meV_per_atom": 26}, "notes_on_the_results": {"notes": ["The formation energy is relative to fcc Sr (ferromagnetic in r²SCAN, unlike the real metal; the moments lower that metal by about 8 meV per Sr atom), fcc Pd (ferromagnetic in r²SCAN, unlike the real metal; the moments lower that metal by about 10 meV per Pd atom), grey Sn and rhombohedral Bi.", "No lower state came from starting with parallel spins."]}, "run_times": {"relaxation_and_ground_state": ["The learned potential PET-MAD, first guess at the structure, which DFT may not use (10 atoms): 12 s on 4 vCPUs (AMD EPYC).", "Our DFT code, r²SCAN single point, 5 runs (10 atoms): from 12 s (128 k-points, light settings) to 29 s (384 k-points) on 4 vCPUs (AMD EPYC), summing to 1.9 min.", "Our DFT code, r²SCAN relaxation (10 atoms, 192 k-points, 5 steps): 14 s on 16 vCPUs (AMD EPYC).", "Our DFT code, r²SCAN single point with band energies (10 atoms, 196 k-points, bands at 111 k-points): 17 s on 16 vCPUs (AMD EPYC).", "Our DFT code, r²SCAN single point with density of states (10 atoms, 72 k-points, 576-point k-mesh for the density of states): 26 s on 4 vCPUs (AMD EPYC).", "Our DFT code, r²SCAN+SOC single point with density of states (10 atoms, 72 k-points, 576-point k-mesh for the density of states): 31 s on 16 vCPUs (AMD EPYC).", "Together these used 26 vCPU-minutes."]}}